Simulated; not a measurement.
{"formula": "Ca2Pd5P2", "space_group": "P4/mmm", "property": "relaxed structure and formation energy", "method": {"name": "r²SCAN", "program": "dft", "known_error": "On compounds other than oxides and halides in our tests, it missed measured formation enthalpies by 0.06 eV per atom and volumes by 1.6% on average. Its competing phases and elements may have used any of our builds. Put on one zero, their energies agreed within 0.13 meV per atom in nine of ten, but about one magnetic run in fifty ended in another state."}, "notes": ["A learned potential took the relaxation's first steps, and DFT finished it. No distortion of lower symmetry was looked for, except any that an order of spins or orbitals brings, so the crystal may be unstable against one.", "The hull is built from a list of measured and predicted phases of these elements, in the same method. Most of those were relaxed by a learned potential and then loosely by DFT, which in a few left the potential's cell as it was.", "In our tests the cohesive energies of 22 transition metals missed by 0.4 eV per atom on average, and a compound carries its elements' errors in proportion.", "The states at the Fermi level are averaged over about 0.1 eV.", "A label such as Ca1 counts that element's sites, in the structure's order.", "The formation energy is relative to fcc Ca, fcc Pd (ferromagnetic in r²SCAN, unlike the real metal; the moments lower that metal by about 10 meV per Pd atom) and black P (measured enthalpies usually start from red P or else from white P, which lies higher).", "Our list of phases has no other structure of this formula, so none was compared."], "structure": {"cell": {"a": 4.142, "c": 8.745}, "sites": [["Ca", "1a", 0, 0, 0], ["Ca", "1b", 0, 0, 0.5], ["Pd", "1c", 0.5, 0.5, 0], ["Pd", "4i", 0, 0.5, 0.2383], ["P", "2h", 0.5, 0.5, 0.375]], "relaxed_in": "r²SCAN", "before_relaxation": {"source": "a calculated one from the Open Quantum Materials Database", "space_group": "P4/mmm", "cell": {"a": 4.19, "c": 8.775}, "sites": [["Ca", "1a", 0, 0, 0], ["Ca", "1b", 0, 0, 0.5], ["Pd", "1c", 0.5, 0.5, 0], ["Pd", "4i", 0, 0.5, 0.2394], ["P", "2h", 0.5, 0.5, 0.374]]}}, "values": {"formation_energy_eV_per_atom": -0.861, "energy_above_hull_meV_per_atom": 37, "cohesive_energy_eV_per_atom": 4.35, "band_gap_eV": 0.0, "states_at_fermi_level_per_eV_per_atom": 0.24, "unenhanced_sommerfeld_coefficient_mJ_per_K2_per_mol_of_atoms": 0.57, "density_g_per_cm3": 7.46, "volume_Å3_per_atom": 16.67, "magnetic_order": "none", "dimensions_of_bonding": 3, "is_polar": false, "nearest_neighbours_Å": {"P–P": 2.19, "Pd–P": 2.39, "Ca–Pd": 2.93}, "neighbours": {"Ca1": "12 Pd (4 at 2.93 and 8 at 2.94 Å) [cuboctahedron]", "Ca2": "8 Pd at 3.09 Å and 8 P at 3.13 Å", "Pd1": "4 Ca at 2.93 Å and 8 Pd at 2.94 Å", "Pd2": "2 P at 2.39 Å (120° apart), 6 Pd (4 at 2.93 and 2 at 2.94 Å) and 4 Ca (2 at 2.94 and 2 at 3.09 Å)", "P": "1 P at 2.19 Å, 4 Pd at 2.39 Å and 4 Ca at 3.13 Å"}, "lowest_mixture_of_other_formulas": [{"formula": "CaPd3P", "space_group": "Aea2", "share_of_atoms": 0.833, "formation_energy_eV_per_atom": -0.852, "structure_is_from": "OQMD"}, {"formula": "CaPdP", "space_group": "Pmc2_1", "share_of_atoms": 0.167, "formation_energy_eV_per_atom": -1.133, "structure_is_by_analogy": true}], "energy_above_that_mixture_meV_per_atom": 37}, "notes_on_the_results": {"notes": ["Through its 8 P, Ca2 shares faces with 4 Ca, and edges with 4 Ca. That count leaves out Pd.", "The relaxed crystal is itself among the listed phases, one from OQMD.", "No lower state came from starting with parallel spins.", "Its electrons could fill whole bands, but these overlap the next by at least 0.93 eV."]}, "run_times": {"relaxation_and_ground_state": ["The learned potential PET-MAD, first guess at the structure, which DFT may not use (9 atoms): 16 s on 4 vCPUs (AMD EPYC).", "r²SCAN single point, 5 runs (9 atoms): from 7 s (216 k-points, light settings) to 15 s (576 k-points) on 4 vCPUs (AMD EPYC), summing to 51 s.", "r²SCAN relaxation (9 atoms, 294 k-points, 6 steps): 20 s on 4 vCPUs (AMD EPYC).", "r²SCAN single point with band energies (9 atoms, 294 k-points, bands at 148 k-points): 10 s on 16 vCPUs (AMD EPYC).", "Together these used 8.5 vCPU-minutes."]}}